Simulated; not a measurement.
{"material": "amorphous Al₀.₅Ca₀.₅O₀.₇₆N₀.₃₃ on 4H-SiC", "family": "amorphous insulators on GaN and silicon carbide", "design": {"channel": "4H-SiC", "host": "Al", "guest": "Ca", "share": 0.5, "nitrogen": 0.3}, "what": "one cell of amorphous Al₀.₅Ca₀.₅O₀.₇₆N₀.₃₃", "formula": "Al29Ca29N19O44", "method": "Quenched from the melt with the learned potential PET-MAD, which also gave the vibrations, and relaxed with its cell in r²SCAN (our DFT code). The gap with vibrations is from one snapshot, so its difference from the gap at rest is noisy. A gap is at Γ. It passes over one filled level for every 20 anions, and up to as many empty ones that are spread over fewer than ten atoms. Our DFT code is version 0.2.0, and VASP is version 6.6.1, in our patched build r10. PET-MAD gives forces in two ways, as the gradient of its energy and by a quicker direct prediction, which needn't agree with it. This cell was quenched with the gradient, and the glasses in the method's own check against measurements with the direct forces. The optical permittivity is from r²SCAN in VASP.", "check_against_measurements": {"summary": "Barriers for holes were compared with 18 photoemission values from three groups, mostly of simple oxides on GaN. A change of insulator within one group's values was 0.63 eV off, against 1.03 eV for predicting no change, but among the metal oxides alone it was hardly better than predicting no change. Barriers for electrons failed the same check (1.6 eV off, no better than no change), and oxynitrides, the interface's own dipole and the other properties are unchecked.", "properties": {"barrier for holes": {"bar": "missed, with an error in a change of 0.63 eV, where 0.5 was allowed and predicting no change gives 1.03", "least_change_taken_as_resolved": "0.65 eV"}}, "failed": {"barrier for electrons": "an error in a change of 1.63 eV, against a bar of 0.50 and 1.60 for predicting no change"}}, "known_limit": "Against 12 measured cases on GaN and SiC, ten of this method's conduction edges were within about 0.8 eV, as often high as low. MgO's was about 3 eV too low, and that of an oxide of Al and Ti 1.5 eV too high. So a change in the barrier for electrons between insulators was no better than predicting none.", "caveats": ["By our own rule, a cell is partly crystallised if its cations' strongest Bragg peak is over half a perfect crystal's. Glassy ones have 0.15 to 0.4 of it, and some lie between.", "The hybrid's gaps of these glasses can miss those of real films by about 2 eV either way. Silica's is 9.9 eV against a measured 8.9 (Afanas'ev and Stesmans, 2000), and MgO's barriers on GaN are 2.3 eV for holes and 0.1 for electrons, against a measured 1.2 and 2.8 (Supardan and colleagues, 2019)."], "quench_ps": 13.8, "partly_crystallised": false, "density_g_cm3": 2.925, "optical_permittivity_zz": 3.47, "gap_ev": {"r2scan": 2.442, "hse06": 3.231, "dielectric_dependent_pbe0": 4.248, "dielectric_dependent_pbe0_with_vibrations": 4.205}, "cations": {"Al": {"anions_around": 4.034, "median_bond_angstrom": 1.828}, "Ca": {"anions_around": 5.31, "median_bond_angstrom": 2.406}}, "largest_force_left_ev_angstrom": 0.047, "structure_from_learned_potential": {"lattice_angstrom": [[11.814, 0.0, 0.0], [0.0, 11.814, 0.0], [0.0, 0.0, 11.814]], "sites_fractional": [["N", 0.1704, 0.5602, 0.0297], ["O", 0.5414, 0.1769, 0.5914], ["N", 0.5407, 0.0461, 0.8724], ["O", 0.8706, 0.3959, 0.638], ["N", 0.1287, 0.8303, 0.0293], ["O", 0.7411, 0.6781, 0.0818], ["O", 0.0653, 0.9294, 0.2458], ["Ca", 0.4811, 0.357, 0.5493], ["Ca", 0.6228, 0.5536, 0.1656], ["Ca", 0.9568, 0.5309, 0.7899], ["O", 0.1233, 0.8119, 0.4608], ["N", 0.7303, 0.9027, 0.7296], ["O", 0.3428, 0.6582, 0.6727], ["N", 0.1571, 0.1672, 0.2986], ["Al", 0.7389, 0.4284, 0.6979], ["N", 0.3835, 0.5811, 0.8893], ["Al", 0.4002, 0.4198, 0.8572], ["Al", 0.1436, 0.2857, 0.4163], ["Ca", 0.1075, 0.4795, 0.5641], ["Ca", 0.836, 0.0022, 0.1204], ["O", 0.3322, 0.0573, 0.7239], ["Ca", 0.369, 0.6932, 0.2281], ["Ca", 0.0829, 0.0518, 0.0313], ["Al", 0.9232, 0.6734, 0.558], ["Ca", 0.8891, 0.9879, 0.8095], ["Ca", 0.1261, 0.389, 0.9373], ["Al", 0.3222, 0.5138, 0.0372], ["Ca", 0.9199, 0.247, 0.8197], ["O", 0.3325, 0.8985, 0.2944], ["Al", 0.9157, 0.1797, 0.3701], ["Al", 0.4291, 0.7372, 0.9274], ["Al", 0.1924, 0.8597, 0.8845], ["Ca", 0.5505, 0.2189, 0.773], ["O", 0.9529, 0.6593, 0.9275], ["Ca", 0.9178, 0.8774, 0.403], ["Ca", 0.6918, 0.0642, 0.5572], ["Al", 0.0973, 0.6818, 0.9667], ["O", 0.1455, 0.2188, 0.7708], ["O", 0.232, 0.5936, 0.4591], ["N", 0.3252, 0.3593, 0.9769], ["Ca", 0.8375, 0.2693, 0.076], ["N", 0.1914, 0.3729, 0.288], ["Al", 0.1086, 0.034, 0.3452], ["N", 0.1053, 0.9635, 0.7952], ["O", 0.5182, 0.9916, 0.1217], ["Al", 0.6898, 0.4159, 0.9052], ["Ca", 0.6128, 0.8251, 0.1105], ["O", 0.9001, 0.1526, 0.6557], ["N", 0.3491, 0.8619, 0.8732], ["Ca", 0.5043, 0.3347, 0.0761], ["Al", 0.7261, 0.8001, 0.6144], ["O", 0.7109, 0.4208, 0.0508], ["Al", 0.8109, 0.7108, 0.2181], ["Al", 0.0811, 0.7969, 0.1742], ["N", 0.1816, 0.4637, 0.753], ["O", 0.4349, 0.7602, 0.074], ["O", 0.5679, 0.7694, 0.8667], ["Ca", 0.3417, 0.9339, 0.0961], ["Ca", 0.078, 0.1088, 0.5942], ["O", 0.3884, 0.3393, 0.7293], ["O", 0.7318, 0.8788, 0.4843], ["Al", 0.236, 0.3256, 0.7004], ["Al", 0.3574, 0.6521, 0.5248], ["O", 0.7824, 0.6535, 0.5919], ["O", 0.1337, 0.2387, 0.0712], ["N", 0.9909, 0.2975, 0.4492], ["Ca", 0.5305, 0.1249, 0.2537], ["Al", 0.2915, 0.2411, 0.2699], ["Al", 0.1251, 0.6787, 0.4022], ["Ca", 0.5539, 0.6051, 0.7361], ["O", 0.9689, 0.3973, 0.1845], ["O", 0.7288, 0.3118, 0.8003], ["O", 0.9612, 0.7024, 0.1849], ["O", 0.9295, 0.1764, 0.2212], ["Ca", 0.4322, 0.8406, 0.6778], ["O", 0.9168, 0.1139, 0.9626], ["O", 0.1714, 0.706, 0.2624], ["Al", 0.6668, 0.8743, 0.3528], ["O", 0.5824, 0.7426, 0.6121], ["Ca", 0.3614, 0.1299, 0.5363], ["O", 0.557, 0.9835, 0.3854], ["O", 0.6221, 0.4571, 0.6178], ["Ca", 0.1093, 0.5301, 0.2043], ["Ca", 0.8848, 0.4641, 0.3539], ["O", 0.4534, 0.5502, 0.4728], ["O", 0.6551, 0.1727, 0.0941], ["Ca", 0.6359, 0.615, 0.4656], ["N", 0.2749, 0.0837, 0.9498], ["Al", 0.2519, 0.8781, 0.427], ["O", 0.2075, 0.0147, 0.4645], ["N", 0.7764, 0.8637, 0.2489], ["Al", 0.3913, 0.0133, 0.8617], ["N", 0.4208, 0.5104, 0.1629], ["Al", 0.2035, 0.0851, 0.8065], ["Ca", 0.885, 0.5323, 0.0606], ["O", 0.5437, 0.3924, 0.8918], ["N", 0.7541, 0.5896, 0.3026], ["O", 0.7359, 0.532, 0.8162], ["N", 0.7191, 0.9362, 0.981], ["O", 0.3688, 0.1985, 0.1493], ["O", 0.0261, 0.6251, 0.649], ["O", 0.4091, 0.2552, 0.3651], ["Al", 0.882, 0.2674, 0.5592], ["Al", 0.6091, 0.0508, 0.0161], ["Al", 0.2807, 0.2195, 0.0269], ["Al", 0.635, 0.9173, 0.8487], ["O", 0.5525, 0.7741, 0.3163], ["Al", 0.0709, 0.2774, 0.2056], ["O", 0.9273, 0.82, 0.5818], ["N", 0.3714, 0.8079, 0.4924], ["Ca", 0.3561, 0.4555, 0.3415], ["O", 0.9315, 0.3956, 0.9292], ["O", 0.9802, 0.0542, 0.4234], ["Ca", 0.0966, 0.8037, 0.661], ["Ca", 0.7742, 0.7312, 0.9049], ["Al", 0.4566, 0.8709, 0.3786], ["O", 0.789, 0.2031, 0.4518], ["N", 0.2233, 0.2859, 0.5497], ["Al", 0.2589, 0.5974, 0.7852], ["O", 0.9931, 0.6127, 0.4298], ["O", 0.1659, 0.7141, 0.8295]]}, "structure_after_r2scan": {"lattice_angstrom": [[11.772, -0.021, 0.081], [-0.021, 11.664, -0.227], [0.081, -0.227, 12.056]], "sites_fractional": [["N", 0.1696, 0.5581, 0.0267], ["O", 0.5376, 0.1792, 0.5862], ["N", 0.541, 0.0514, 0.8845], ["O", 0.8715, 0.3996, 0.6413], ["N", 0.1299, 0.8304, 0.035], ["O", 0.7405, 0.6745, 0.0873], ["O", 0.0666, 0.9193, 0.2594], ["Ca", 0.4794, 0.3615, 0.5509], ["Ca", 0.6223, 0.5521, 0.1693], ["Ca", 0.959, 0.527, 0.7901], ["O", 0.1284, 0.8133, 0.4653], ["N", 0.7125, 0.9207, 0.7191], ["O", 0.3214, 0.6685, 0.6687], ["N", 0.1573, 0.1667, 0.2967], ["Al", 0.7377, 0.4254, 0.6995], ["N", 0.3846, 0.5796, 0.8815], ["Al", 0.4016, 0.4174, 0.8557], ["Al", 0.1453, 0.29, 0.4139], ["Ca", 0.1068, 0.4828, 0.5666], ["Ca", 0.8318, 0.005, 0.1207], ["O", 0.344, 0.0492, 0.7268], ["Ca", 0.3658, 0.697, 0.2204], ["Ca", 0.0749, 0.0506, 0.009], ["Al", 0.926, 0.6888, 0.5705], ["Ca", 0.9037, 0.9668, 0.735], ["Ca", 0.1234, 0.3823, 0.932], ["Al", 0.3215, 0.5132, 0.0329], ["Ca", 0.9003, 0.2309, 0.8273], ["O", 0.3363, 0.8974, 0.2969], ["Al", 0.9162, 0.1815, 0.3734], ["Al", 0.4312, 0.7376, 0.9247], ["Al", 0.1937, 0.857, 0.8901], ["Ca", 0.5433, 0.2106, 0.7684], ["O", 0.9521, 0.6556, 0.9323], ["Ca", 0.9229, 0.8749, 0.4076], ["Ca", 0.6826, 0.0653, 0.5457], ["Al", 0.096, 0.6802, 0.9699], ["O", 0.1554, 0.2124, 0.7616], ["O", 0.2324, 0.5946, 0.457], ["N", 0.3243, 0.3573, 0.9721], ["Ca", 0.8356, 0.2692, 0.0842], ["N", 0.1915, 0.3744, 0.2892], ["Al", 0.1092, 0.0345, 0.3459], ["N", 0.1095, 0.9577, 0.8006], ["O", 0.5145, 0.9919, 0.1268], ["Al", 0.6886, 0.4125, 0.9031], ["Ca", 0.6093, 0.8238, 0.116], ["O", 0.9086, 0.1542, 0.6513], ["N", 0.3502, 0.8603, 0.8754], ["Ca", 0.5032, 0.3304, 0.0696], ["Al", 0.7068, 0.8044, 0.6148], ["O", 0.707, 0.4174, 0.0462], ["Al", 0.8127, 0.7087, 0.2194], ["Al", 0.0817, 0.7929, 0.1771], ["N", 0.1749, 0.4631, 0.752], ["O", 0.4328, 0.7605, 0.0692], ["O", 0.5706, 0.7683, 0.8627], ["Ca", 0.3371, 0.9375, 0.0983], ["Ca", 0.0884, 0.1254, 0.5877], ["O", 0.3878, 0.341, 0.7258], ["O", 0.7316, 0.8693, 0.4839], ["Al", 0.2361, 0.3271, 0.6963], ["Al", 0.3568, 0.6565, 0.5254], ["O", 0.783, 0.6692, 0.597], ["O", 0.131, 0.238, 0.0718], ["N", 0.9925, 0.3031, 0.4515], ["Ca", 0.5323, 0.1257, 0.2577], ["Al", 0.2913, 0.2414, 0.2667], ["Al", 0.126, 0.6793, 0.4024], ["Ca", 0.5597, 0.6061, 0.7404], ["O", 0.9695, 0.3972, 0.1847], ["O", 0.7234, 0.3071, 0.7932], ["O", 0.963, 0.6939, 0.1832], ["O", 0.9285, 0.1791, 0.2278], ["Ca", 0.4308, 0.8488, 0.6803], ["O", 0.9079, 0.1202, 0.9753], ["O", 0.1707, 0.7024, 0.2639], ["Al", 0.6707, 0.868, 0.3532], ["O", 0.5715, 0.7367, 0.6119], ["Ca", 0.3633, 0.1313, 0.528], ["O", 0.5631, 0.9827, 0.3873], ["O", 0.6265, 0.4591, 0.6168], ["Ca", 0.114, 0.5256, 0.1986], ["Ca", 0.8918, 0.4711, 0.3538], ["O", 0.453, 0.5486, 0.4781], ["O", 0.6574, 0.1698, 0.1071], ["Ca", 0.6397, 0.6073, 0.4718], ["N", 0.2727, 0.0844, 0.9462], ["Al", 0.254, 0.8807, 0.4268], ["O", 0.2097, 0.0205, 0.461], ["N", 0.7815, 0.8643, 0.2508], ["Al", 0.3935, 0.0125, 0.8687], ["N", 0.4174, 0.5114, 0.1586], ["Al", 0.2103, 0.0801, 0.802], ["Ca", 0.8865, 0.5286, 0.0593], ["O", 0.5427, 0.3862, 0.8901], ["N", 0.7543, 0.5897, 0.3042], ["O", 0.7335, 0.5295, 0.8183], ["N", 0.7121, 0.929, 0.9869], ["O", 0.3669, 0.2006, 0.1447], ["O", 0.0244, 0.6309, 0.6553], ["O", 0.4086, 0.2552, 0.361], ["Al", 0.8845, 0.2702, 0.5611], ["Al", 0.6072, 0.0493, 0.0241], ["Al", 0.2777, 0.2199, 0.0272], ["Al", 0.637, 0.9218, 0.8518], ["O", 0.5526, 0.7713, 0.3117], ["Al", 0.0683, 0.2733, 0.2066], ["O", 0.9446, 0.8385, 0.5966], ["N", 0.3735, 0.8135, 0.4932], ["Ca", 0.357, 0.4598, 0.3395], ["O", 0.9285, 0.3907, 0.9246], ["O", 0.9813, 0.0571, 0.4244], ["Ca", 0.1249, 0.7968, 0.6623], ["Ca", 0.7762, 0.7342, 0.9195], ["Al", 0.4592, 0.8701, 0.3791], ["O", 0.7904, 0.2045, 0.4573], ["N", 0.2233, 0.2886, 0.5465], ["Al", 0.2568, 0.596, 0.7845], ["O", 0.9892, 0.6266, 0.4378], ["O", 0.1642, 0.7108, 0.8368]]}, "run_times": ["r²SCAN and HSE06 on the channel's crystal in our DFT code (8 atoms): 8 s on 16 vCPUs (Intel Xeon).", "melt and quench of the insulator on the channel with PET-MAD, 10 runs (295 atoms): 823 to 1,951 s each on 16 vCPUs (AMD EPYC, Intel Xeon).", "r²SCAN relaxation of the stack in our DFT code, 10 runs (391 atoms): 175 to 945 s each on 16 vCPUs (AMD EPYC, Intel Xeon).", "melt, quench and vibrations of the glass with PET-MAD, on its energy's gradient, 6 runs (121 atoms): 3,616 to 4,024 s each on 4 vCPUs (AMD EPYC).", "r²SCAN relaxation of the glass in our DFT code, 6 runs (121 atoms): 118 to 326 s each on 16 vCPUs (AMD EPYC, Intel Xeon).", "levels of the glass in our DFT code, once with HSE06 and twice with dielectric-dependent PBE0, 6 runs (121 atoms): 220 to 480 s each on 16 vCPUs (AMD EPYC, Intel Xeon)."]}